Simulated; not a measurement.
{"series": "Loss of H from CHₙF₄₋ₙ as a radical, in the gas", "what_changes": "the number of H ligands, n", "about": "These values are gathered from the members' own records, and the series may have further members that aren't given here. A pair of members is compared in the methods that have both. The methods disagree on it if two put it in opposite orders, each by more than any stated margin, and it's otherwise too close to tell if one is within that margin. Signs are counted likewise. A percentage is null where the mean size is within the margin. Agreement between methods doesn't show that they're right.", "quantities": [{"quantity": "the reaction's enthalpy at 298 K, in kJ/mol", "methods_and_checks": ["Single points, in Gaussian bases, on PBE0-D3(BJ) structures, with shared vibrational and spin–orbit terms. CCSD(T) is in a triple-zeta basis, with MP2's correction to quadruple zeta. A member may never have been made. The check that follows covers only the members that are marked as within it. On 36 measured main-group bond enthalpies (nearly all to H, halogens or alkyls, and none of them to Ga or In), ωB97M-V is off by a mean of 10 kJ/mol (3.1%), and passes the marks that were set beforehand."], "members": [{"member": "CHF3", "note": "It's within the check.", "ωB97M-V": 445.8, "PBE0-D3(BJ)": 425.0, "r²SCAN-D4": 419.9, "ωB97M(2)": 445.4, "CCSD(T)": 446.9}, {"member": "CH2F2", "note": "It's within the check.", "ωB97M-V": 422.7, "PBE0-D3(BJ)": 405.2, "r²SCAN-D4": 399.9, "ωB97M(2)": 423.9, "CCSD(T)": 425.2}, {"member": "CH3F", "note": "It's within the check.", "ωB97M-V": 420.3, "PBE0-D3(BJ)": 405.8, "r²SCAN-D4": 400.1, "ωB97M(2)": 422.6, "CCSD(T)": 421.8}, {"member": "CH4", "note": "It's within the check.", "ωB97M-V": 438.7, "PBE0-D3(BJ)": 426.1, "r²SCAN-D4": 419.3, "ωB97M(2)": 440.6, "CCSD(T)": 436.2}], "agreement": {"margin": 4.0, "all methods": {"on_each_member's_sign": {"agree": 4, "disagree": 0}, "on_each_pair's_order": {"agree": 4, "disagree": 0, "too_close_to_tell": 2}}, "PBE0-D3(BJ) against ωB97M-V": {"on_each_member's_sign": {"agree": 4, "disagree": 0}, "on_each_pair's_order": {"agree": 4, "disagree": 0, "too_close_to_tell": 2}, "mean_difference": -16.3, "mean_absolute_difference_as_percent_of_the_mean_size": 3.8, "mean_absolute_difference_in_changes_between_members_as_percent_of_their_mean_size": 29.8}, "r²SCAN-D4 against ωB97M-V": {"on_each_member's_sign": {"agree": 4, "disagree": 0}, "on_each_pair's_order": {"agree": 4, "disagree": 0, "too_close_to_tell": 2}, "mean_difference": -22.1, "mean_absolute_difference_as_percent_of_the_mean_size": 5.1, "mean_absolute_difference_in_changes_between_members_as_percent_of_their_mean_size": 23.9}, "ωB97M(2) against ωB97M-V": {"on_each_member's_sign": {"agree": 4, "disagree": 0}, "on_each_pair's_order": {"agree": 5, "disagree": 0, "too_close_to_tell": 1}, "mean_difference": 1.25, "mean_absolute_difference_as_percent_of_the_mean_size": 0.3, "mean_absolute_difference_in_changes_between_members_as_percent_of_their_mean_size": 9.5}, "CCSD(T) against ωB97M-V": {"on_each_member's_sign": {"agree": 4, "disagree": 0}, "on_each_pair's_order": {"agree": 5, "disagree": 0, "too_close_to_tell": 1}, "mean_difference": 0.65, "mean_absolute_difference_as_percent_of_the_mean_size": 0.4, "mean_absolute_difference_in_changes_between_members_as_percent_of_their_mean_size": 16.6}}}, {"quantity": "the length of the bond that breaks, in Å", "methods_and_checks": ["Relaxed in PBE0-D3(BJ), in the DFT code. On 33 measured gas-phase bond lengths, PBE0-D3(BJ) is off by a mean of 0.009 Å (0.5%), and passes the marks that were set beforehand."], "members": [{"member": "CHF3", "PBE0-D3(BJ)": 1.091}, {"member": "CH2F2", "PBE0-D3(BJ)": 1.092}, {"member": "CH3F", "PBE0-D3(BJ)": 1.091}, {"member": "CH4", "PBE0-D3(BJ)": 1.089}]}]}